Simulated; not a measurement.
{"reaction": "Ti(NMe2)4(SMe2) → Ti(NMe2)4 + Me2S", "what": "Loss of SMe2 from (dimethyl sulfide)tetrakis(dimethylamido)titanium as a neutral molecule, in the gas", "ligands": {"NMe2": "dimethylamido", "SMe2": "dimethyl sulfide"}, "about": "Each species is calculated as one uncharged molecule in vacuum, in its lowest form found, whatever its form in a real solid, liquid or vapour. Molecules are chosen to fill series, and some have never been made.", "series": ["Loss of SMe2 from M(NMe2)4(SMe2) as a neutral molecule, in the gas", "Loss of L from Ti(NMe2)4L as a neutral molecule, in the gas", "Loss of SMe2 from Ti(SMe2)Z4 as a neutral molecule, in the gas"], "method": {"program": "The DFT code, in Gaussian basis sets, with all electrons and scalar relativity (X2C).", "structures": "Shapes, conformers and spins were searched with the learned potential OrbMol-v2. The lowest few of each spin were then relaxed in PBE0-D3(BJ), which also gave the harmonic vibrations. That used x2c-TZVPPall on C and H, and the energies' basis on other atoms.", "energies": "Single points on those structures, each with a search for lower electronic states, in x2c-TZVPPall (quadruple zeta from K on) with added diffuse functions, and with no counterpoise correction. Open shells are unrestricted, and so is a singlet where that lowers it. Each species has the spin that is lowest in ωB97M-V, which is the main method. ωB97M(2) is a double hybrid.", "CCSD(T)": "On restricted Hartree–Fock orbitals, in x2c-TZVPPall, plus MP2's change on going to x2c-QZVPPall with added diffuse functions. Hf to Hg instead have cc-pwCVTZ-PP and cc-pwCVQZ-PP, with core potentials. The valence is correlated, with any shells just under it, and the rest is frozen. It isn't extrapolated to a complete basis.", "thermal_terms": "An ideal gas at 1 bar, of rigid rotors with PBE0-D3(BJ)'s unscaled harmonic vibrations. The entropy of modes under about 100 cm⁻¹ is damped by Grimme's formula. Only one conformer counts, so entropies and free energies of floppy molecules are rough. All the methods share these terms, and the spin–orbit shift.", "charges_and_bond_orders": "Intrinsic charges and spin populations come from the DFT code's own form of intrinsic atomic orbitals, and bond orders are Wiberg–Mayer indices in similar orbitals.", "spin_orbit_coupling": "Only degenerate radicals' first-order lowering is counted, from their PBE0 orbitals, or for a free atom from the DFT code's built-in PBE atom."}, "check_against_measurements": "This reaction counts as unchecked, as the check had too few cases like it. On 25 measured binding enthalpies of neutral ligands (mostly CO on transition metals, and amines and ethers on group 13), ωB97M-V is off by a mean of 13 kJ/mol (12%), and misses the marks that were set beforehand.", "check_of_the_search": "Of 139 random reactions that were searched again, with 2.5 times the effort and other random starts, 0 of 263 species and 2 of 32 saddles came out over 4 kJ/mol lower. The largest fall in a barrier was 41 kJ/mol (13%). The reaction enthalpies moved by a mean of 0.1 kJ/mol (0.04%). That leaves out 1 whose repeat hadn't ended.", "products_less_reactants": {"enthalpy_at_298_K_kJ_per_mol": {"ωB97M-V": 18.2, "PBE0-D3(BJ)": 18.6, "r²SCAN-D4": 16.2, "ωB97M(2)": 17.4, "CCSD(T)": 19.2}, "agreement": "The 5 values agree on its sign. They span 3 kJ/mol, or 16% of ωB97M-V's.", "its_parts_kJ_per_mol": {"ωB97M-V electronic energy": 24.0, "spin–orbit shift": 0.0, "PBE0-D3(BJ) zero-point energy": -4.0, "heating to 298 K": -1.8}, "PBE0-D3(BJ)_entropy_at_298_K_J_per_mol_K": 152, "ωB97M-V_Gibbs_energy_at_1_bar_kJ_per_mol": {"298 K": -27, "500 K": -61, "700 K": -95}, "D3(BJ)_dispersion's_part_of_PBE0's_value_kJ_per_mol": 21.2}, "the_broken_bond_in_PBE0-D3(BJ)": {"ligand": "SMe2", "binds": "not bonded to the centre", "distances_Å": {"Ti–S": 4.396}, "bond_order": 0.0, "ligand's_intrinsic_charge_e": 0.01, "ligand's_Bader_charge_e": 0.0, "electronic_energy_to_part_the_unrelaxed_fragments_kJ_per_mol": 26, "their_relaxation_afterwards_kJ_per_mol": {"the rest": -2, "the ligand": 0}}, "ceilings_on_the_rate": {"method": "A rough ceiling, as no path was searched: the equilibrium constant, times the rate at which the two products would rejoin if every collision of hard spheres 5 Å across did so, and at most kT/h. A barrier to rejoining, a change of spin or the need to line up makes the real rate lower, perhaps by powers of ten. It's the forward rate alone, in the high-pressure limit, so a small molecule at a reactor's pressure can be far slower, and a surface far faster. The rates aren't checked against measurements, and an error of 10 kJ/mol changes one 8-fold at 300 °C. The methods share their entropies, whose error can be tenfold too, and isn't in the spread.", "200 °C": "In every method it's at the cap that kT/h sets, 10^13.0 per s, so the energies don't limit it.", "300 °C": "In every method it's at the cap that kT/h sets, 10^13.1 per s, so the energies don't limit it.", "400 °C": "In every method it's at the cap that kT/h sets, 10^13.1 per s, so the energies don't limit it."}, "species": [{"species": "Ti(NMe2)4(SMe2)", "name": "(dimethyl sulfide)tetrakis(dimethylamido)titanium", "formula": "C10H30N4STi", "spin": "singlet", "starts_relaxed": {"by the learned potential": 56, "by DFT, until clearly higher": 4}, "in_PBE0-D3(BJ)": {"bonds_to_the_centre": [{"ligand": "NMe2", "count": 1, "distances_Å": {"Ti–N": 1.89}, "bond_order": 0.99, "relaxed_force_constant_N_per_m": 307, "ligand's_intrinsic_charge_e": -0.31}, {"ligand": "NMe2", "count": 1, "distances_Å": {"Ti–N": 1.923}, "bond_order": 0.89, "relaxed_force_constant_N_per_m": 272, "ligand's_intrinsic_charge_e": -0.37}, {"ligand": "NMe2", "count": 2, "distances_Å": {"Ti–N": 1.904}, "bond_order": 0.96, "relaxed_force_constant_N_per_m": 300, "ligand's_intrinsic_charge_e": -0.33}, {"ligand": "SMe2", "count": 1, "binds": "not bonded to the centre", "distances_Å": {"Ti–S": 4.396}, "bond_order": 0.0, "ligand's_intrinsic_charge_e": 0.01}], "angles_degrees": {"N–Ti–N": [106, 107, 108, 111, 114]}, "centre's_charge_e": {"intrinsic": 1.32, "Bader": 2.12}, "dipole_moment_D": 1.26, "highest_filled_level_eV": -5.67, "orbital_gap_eV": 5.32, "zero_point_energy_kJ_per_mol": 1058.2, "entropy_at_298_K_J_per_mol_K": 738, "strongest_harmonic_infrared_bands_[cm⁻¹,km/mol]": [[595, 197], [990, 356], [995, 202], [2966, 809], [2992, 200]], "atoms_Å": "Ti 0.000 0.000 0.000; C 0.378 -2.743 -0.546; N 0.505 -1.430 -1.127; C 0.982 -1.451 -2.481; H 1.344 -3.267 -0.505; H -0.010 -2.691 0.478; H -0.316 -3.375 -1.119; H 1.055 -0.437 -2.874; H 0.308 -2.021 -3.137; H 1.974 -1.920 -2.554; C 2.289 -0.719 1.836; N 1.234 0.185 1.463; C 1.257 1.394 2.244; H 2.221 -1.015 2.894; H 3.280 -0.263 1.696; H 2.253 -1.628 1.234; H 2.234 1.897 2.182; H 0.504 2.103 1.891; H 1.062 1.203 3.311; C -2.391 0.542 1.644; N -1.815 -0.186 0.543; C -2.787 -1.017 -0.121; H -1.638 1.150 2.151; H -2.831 -0.136 2.389; H -3.189 1.218 1.304; H -2.327 -1.567 -0.943; H -3.609 -0.416 -0.537; H -3.230 -1.745 0.573; C -1.007 2.390 -1.534; N 0.079 1.605 -1.014; C 1.367 2.175 -1.318; H -0.993 3.415 -1.133; H -0.956 2.475 -2.629; H -1.963 1.937 -1.274; H 1.467 3.193 -0.914; H 2.170 1.568 -0.893; H 1.536 2.239 -2.403; C -0.618 -1.656 3.873; S -1.545 -2.877 2.942; C -1.942 -4.027 4.264; H 0.235 -2.117 4.373; H -0.253 -0.926 3.150; H -1.250 -1.156 4.608; H -2.546 -3.546 5.034; H -2.517 -4.841 3.824; H -1.036 -4.438 4.712"}}, {"species": "Ti(NMe2)4", "name": "tetrakis(dimethylamido)titanium (TDMAT)", "formula": "C8H24N4Ti", "spin": "singlet", "starts_relaxed": {"by the learned potential": 32, "by DFT, until clearly higher": 1}, "in_PBE0-D3(BJ)": {"bonds_to_the_centre": [{"ligand": "NMe2", "count": 4, "distances_Å": {"Ti–N": 1.903}, "bond_order": 0.95, "relaxed_force_constant_N_per_m": 297, "ligand's_intrinsic_charge_e": -0.33}], "angles_degrees": {"N–Ti–N": [109, 110]}, "centre's_charge_e": {"intrinsic": 1.33, "Bader": 2.12}, "dipole_moment_D": 0.01, "highest_filled_level_eV": -5.78, "orbital_gap_eV": 5.34, "zero_point_energy_kJ_per_mol": 855.4, "entropy_at_298_K_J_per_mol_K": 607, "strongest_harmonic_infrared_bands_[cm⁻¹,km/mol]": [[601, 274], [993, 619], [1292, 217], [2964, 1028], [2997, 401]], "atoms_Å": "Ti 0.000 0.000 0.000; C -1.361 -0.550 -2.479; N -1.520 -0.034 -1.143; C -2.874 0.354 -0.856; H -2.006 -1.423 -2.659; H -1.615 0.203 -3.240; H -0.328 -0.861 -2.655; H -3.223 1.143 -1.538; H -2.958 0.728 0.165; H -3.569 -0.493 -0.962; C 0.162 -2.879 -0.083; N 0.926 -1.658 -0.118; C 2.335 -1.890 -0.283; H 0.453 -3.517 0.764; H -0.906 -2.666 0.014; H 0.300 -3.472 -0.999; H 2.879 -0.946 -0.318; H 2.549 -2.435 -1.215; H 2.746 -2.490 0.542; C 1.137 2.187 -1.745; N 1.159 1.412 -0.535; C 2.191 1.835 0.377; H 0.338 1.847 -2.404; H 2.087 2.108 -2.294; H 0.972 3.255 -1.540; H 2.161 1.245 1.298; H 3.194 1.717 -0.060; H 2.080 2.893 0.657; C -0.596 -0.659 2.886; N -0.565 0.277 1.796; C -0.994 1.596 2.184; H -0.255 -1.642 2.559; H 0.053 -0.338 3.715; H -1.610 -0.770 3.296; H -0.932 2.290 1.341; H -2.036 1.597 2.539; H -0.374 2.004 2.996"}}, {"species": "Me2S", "name": "dimethyl sulfide", "formula": "C2H6S", "smiles": "CSC", "spin": "singlet"}], "notes_on_the_results": {"remarks": ["In the lowest form found, SMe2 is only loosely held, over 1.3 times the sum of the covalent radii from the centre."]}, "run_times": ["search over shapes, conformers and spins, with the learned potential OrbMol-v2, 3 runs (9 to 46 atoms): 14 to 1,138 s each on 4 vCPUs (AMD EPYC).", "PBE0-D3(BJ) relaxations and vibrations, in the DFT code, 2 runs (37 to 46 atoms): 271 to 1,640 s each on 16 vCPUs (AMD EPYC).", "single points in four functionals, with PBE0's charges and bond orders, in the DFT code, 2 runs (37 to 46 atoms): 185 to 432 s each on 16 vCPUs (AMD EPYC).", "PBE0-D3(BJ) relaxations and vibrations, in the DFT code (9 atoms): 12 s on 4 vCPUs (AMD EPYC).", "single points in four functionals, with PBE0's charges and bond orders, in the DFT code (9 atoms): 29 s on 4 vCPUs (AMD EPYC).", "CCSD(T) in a triple-zeta basis, and MP2 in a quadruple-zeta one, in the DFT code (46 atoms): 251 s on one H200.", "CCSD(T) in a triple-zeta basis, and MP2 in a quadruple-zeta one, in the DFT code (37 atoms): 105 s on one H100.", "CCSD(T) in a triple-zeta basis, and MP2 in a quadruple-zeta one, in the DFT code (9 atoms): 10 s on 8 vCPUs (AMD EPYC).", "PBE0-D3(BJ) single points of the two unrelaxed fragments, in the DFT code (37 atoms): 25 s on 16 vCPUs (AMD EPYC)."]}